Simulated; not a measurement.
{"formula": "Bi", "space_group": "R-3m", "property": "relaxed structure and ground state", "method": {"name": "AM05", "program": "VASP 6.6.1", "in_general": "The crystal is relaxed with density functional theory in VASP, a plane-wave PAW code, using AM05, a GGA functional, with spin. DFT starts from a learned potential's guess (PET-MAD or PET-OMat) where that lies near the starting structure, and from the starting structure too where the guess goes far. A few collinear magnetic orders are tried wherever a moment survives, and the relaxation keeps the starting symmetry unless such an order lowers it. All this is at 0 K, for perfectly ordered crystals, without zero-point energy, spin–orbit coupling, a Hubbard U or long-range dispersion forces. VASP gives the energies, forces and stresses, and our own optimiser moves the atoms and the cell, with the stress corrected for the finite cutoff."}, "values": {"volume_Å3_per_atom": 34.72, "density_g_per_cm3": 10.0, "formation_energy_eV_per_atom": 0.0, "band_gap_eV": 0.0, "magnetic_order": "none"}, "structure": {"cell": {"a": 4.538, "c": 11.681}, "sites": [["Bi", "6c", 0, 0, 0.2356]], "relaxed_in": "AM05", "starting_structure": "a measured one from the Crystallography Open Database", "before_relaxation": {"space_group": "R-3m", "cell": {"a": 4.546, "c": 11.862}, "sites": [["Bi", "6c", 0, 0, 0.2339]]}}, "measured": ["Measured at 298 K: a = 4.546 Å and c = 11.862 Å (Schiferl and Barrett, Journal of Applied Crystallography, 1969; COD 9009658). The relaxed volume is 1.9% smaller. In the measured cell, the relaxed fractional coordinates put every atom within 0.02 Å of its measured place."], "notes_on_the_results": {"notes": ["Relaxed Bi: space group R-3m, 2 atoms in the primitive cell, 34.72 Å³ per atom, 10.00 g/cm³", "Neighbours: Bi has 6 Bi (3 at 3.08 and 3 at 3.47 Å) [octahedron, uneven bonds, angles 82 to 95°].", "Formation energy: 0.000 eV per atom, from rhombohedral Bi (space group R-3m).", "Magnetism: no moments survive from a start with parallel spins.", "Band gap (AM05): none, as the valence and conduction bands overlap, by at least 0.38 eV. The density of states at the Fermi level, averaged over about 0.1 eV, is 0.09 per eV per atom."]}, "run_times": {"this_calculation": ["VASP, AM05 single point (2 atoms, 4×4×4 k-mesh, spin-polarised, light settings): 20 s on 16 vCPUs (AMD EPYC).", "The learned potential PET-OMat, finite-difference Hessian to precondition DFT's relaxation, 3 runs (2 atoms): 9 to 11 s each on 4 vCPUs, summing to 31 s.", "VASP, AM05 relaxation, 3 runs (2 atoms): from 22 s (5×5×5 k-mesh, 3 steps) to 41 s (7×7×7 k-mesh, 5 steps) on 16 vCPUs (AMD EPYC), summing to 1.7 min.", "VASP, AM05 single point with band energies (2 atoms, 7×7×7 k-mesh, bands at 837 k-points): 38 s on 16 vCPUs (AMD EPYC).", "Together these used 45 vCPU-minutes."]}}